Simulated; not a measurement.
{"material": "Ag on ZnSe(001)", "family": "semiconductors under one contact", "design": {"semiconductor": "ZnSe", "face": "(001)", "contact": "Ag"}, "name": "Ag on ZnSe(001)", "semiconductor": "ZnSe", "semiconductor_face": "(001)", "contact": "Ag", "contact_structure": "fcc", "contact_space_group": "Fm-3m", "spin": "none, so any magnetic order is left out", "terminating_element": null, "segregated_element": null, "method": "Periodic cells of alternating semiconductor and contact, each with two interfaces and its own orientation of the contact, which takes the strain. The learned potential PET-MAD chose each cell's endings and arrangement. Our DFT code then relaxed all but the semiconductor's middle in r²SCAN (PAW, 480 eV). A barrier joins r²SCAN's Fermi level to the bulk's HSE06 band edges through the electrostatic potential in that middle, with spin–orbit coupling in the valence edge. It and the interface energy are means of the cell's two interfaces. The interface energy is against the bulk semiconductor and the strained contact, whose strain energy is the learned potential's, at the chemical potentials given, which are in the middle of any range that is left free, and against the pure element for any added atoms. That with no reservoir has each cell at the potentials that favour it least, of those that the two crystals allow. A relaxation has settled once its forces are under 0.12 eV/Å and the next step promises under 0.03 eV, or once they are under 0.35 eV/Å and two steps have gained under 0.03 eV.", "check_against_measurements": {"summary": "The calculated electron barriers were compared with 84 published values, for cleanly laid metals and a few silicides on 16 semiconductors, and their difference between two semiconductors under one contact was 0.42 eV off (root mean square), or 0.38 eV without two partly finished cases. Diamond, SiC, GaN and ZnO were then set aside, as their barriers had been 0.6 to 1.2 eV off in separate checks of changing the contact, and on the other eleven it was 0.30 eV off, against 0.58 eV for predicting none, with barriers that were 0.16 eV too low on average, and nearly 0.4 eV on ZnS, ZnTe and CdTe. The difference between two contacts on one III–V crystal was worse than predicting none, and so was that between two nitrides or other such compounds on Si or Ge. On Ge, counting a later comparison, six of the seven contacts that were calculated under 0.35 eV measure 0.49 to 0.60. The ordered alloys, InAs, GaSb, AlSb, AlP, BP, BAs, BeTe, CdSe, the polar faces of CdS, compound contacts on any of these but Si and Ge, hole barriers, interface energies and the effect of changing the face are unchecked.", "properties": {"electron barrier": {"bar": "missed, with an error in a change of 0.42 eV, against a bar of 0.40 and 1.50 for predicting no change, once two partly finished cases are counted", "least_change_taken_as_resolved": "0.45 eV"}}, "failed": {"a barrier's change between two contacts on one III–V crystal": "an error in a change of 0.22 eV, against a bar of 0.40 and 0.17 for predicting no change", "a barrier's change between two nitrides or other such compounds on Si or Ge": "an error in a change of 0.36 eV, against a bar of 0.40 and 0.26 for predicting no change"}}, "notes": ["every interface is clean and at 0 K; the search lets the outer 3 to 4 Å of each crystal mix, which for a reactive metal can take up most or all of the contact, as that may be only 11 Å thick", "the search is short and can miss the lowest arrangement, and the barriers have no image lowering or band bending", "the k-mesh is shifted to leave out the zone's centre, so states at a band's very edge aren't sampled; a negative barrier means that the Fermi level lies in the band, and its size is rough", "VASP supplied the band edges' small steps from the k-mesh to the true extrema, and the spin–orbit shift"], "caution": "Some of these results are doubtful; see the notes after them.", "electron_barrier_eV": 1.31, "hole_barrier_eV": 0.98, "hse06_band_gap_eV": 2.29, "interface_energy_J_per_m2": 0.76, "interface_energy_with_no_reservoir_J_per_m2": 1.18, "values_are": "means over the cells", "cells_without_a_result": 0, "barrier_standard_error_eV": 0.07, "barrier_standard_error_is": "from the 0.14 eV by which such a contact's cells usually scatter", "chemical_potentials_against_the_elements_eV": {"Zn": -0.85, "Se": -0.85, "Ag": 0.0}, "cells": [{"contact_face": "(100)", "contact_strains_percent": [-2.4, -2.4], "area_angstrom2": 64.2, "formula": "Ag56Se36Zn32", "electron_barrier_eV": 1.15, "hole_barrier_eV": 1.14, "interface_energy_J_per_m2": 0.64, "k_mesh": [4, 4, 1], "largest_force_eV_per_angstrom": 0.019, "relaxation_settled": true, "thickest_mixed_layer_angstrom": 0.0, "contact_atoms": 56, "contact_atoms_over_3.6_angstrom_from_the_semiconductors": 40, "structure_from_the_learned_potential": {"lattice_angstrom": [[8.015, 0.0, 0.0], [0.0, 8.015, 0.0], [-2.006, 1.995, 39.436]], "species": ["Ag", "Ag", "Ag", "Ag", "Ag", "Ag", "Ag", "Ag", "Ag", "Ag", "Ag", "Ag", "Ag", "Ag", "Ag", "Ag", "Se", "Se", "Se", "Se", "Zn", "Zn", "Zn", "Zn", "Se", "Se", "Se", "Se", "Zn", "Zn", "Zn", "Zn", "Se", "Se", "Se", "Se", "Zn", "Zn", "Zn", "Zn", "Se", "Se", "Se", "Se", "Zn", "Zn", "Zn", "Zn", "Se", "Se", "Se", "Se", "Zn", "Zn", "Zn", "Zn", "Se", "Se", "Se", "Se", "Zn", "Zn", "Zn", "Zn", "Se", "Se", "Se", "Se", "Zn", "Zn", "Zn", "Zn", "Se", "Se", "Se", "Se", "Zn", "Zn", "Zn", "Zn", "Se", "Se", "Se", "Se", "Ag", "Ag", "Ag", "Ag", "Ag", "Ag", "Ag", "Ag", "Ag", "Ag", "Ag", "Ag", "Ag", "Ag", "Ag", "Ag", "Ag", "Ag", "Ag", "Ag", "Ag", "Ag", "Ag", "Ag", "Ag", "Ag", "Ag", "Ag", "Ag", "Ag", "Ag", "Ag", "Ag", "Ag", "Ag", "Ag", "Ag", "Ag", "Ag", "Ag"], "cartesian_positions_angstrom": [[2.004, 8.005, -15.465], [6.012, 3.998, -15.465], [6.014, 8.006, -15.458], [8.015, 6.001, -15.451], [4.008, 1.994, -15.451], [0.001, 1.995, -15.45], [2.006, 3.998, -15.457], [4.008, 6.003, -15.45], [6.012, 5.985, -13.406], [2.004, 1.978, -13.405], [6.01, 2.011, -13.405], [2.003, 6.019, -13.405], [0.017, 3.997, -13.254], [3.991, 3.998, -13.253], [4.025, 8.004, -13.253], [7.998, 8.005, -13.252], [4.008, 1.994, -11.356], [4.008, 6.001, -11.356], [0.001, 6.001, -11.356], [0.001, 1.995, -11.356], [6.011, 2.005, -9.912], [2.004, 2.005, -9.912], [2.004, 6.013, -9.912], [6.011, 6.012, -9.912], [6.014, 8.014, -8.503], [6.013, 4.008, -8.504], [2.005, 8.015, -8.502], [2.005, 4.008, -8.504], [0.002, 0.0, -7.082], [4.01, 0.0, -7.083], [0.002, 4.007, -7.083], [4.01, 4.007, -7.084], [4.007, 6.01, -5.669], [4.007, 2.004, -5.669], [-0.0, 6.01, -5.669], [0.0, 2.004, -5.668], [6.011, 2.004, -4.25], [6.011, 6.011, -4.25], [2.004, 2.004, -4.25], [2.004, 6.011, -4.25], [6.011, 4.007, -2.834], [6.011, 8.014, -2.834], [2.004, 4.007, -2.834], [2.004, 8.014, -2.834], [0.0, 8.014, -1.417], [0.0, 4.007, -1.417], [4.007, 8.014, -1.417], [4.007, 4.007, -1.417], [0.0, 2.004, 0.0], [0.0, 6.011, 0.0], [4.007, 2.004, 0.0], [4.007, 6.011, 0.0], [2.004, 6.011, 1.417], [2.004, 2.004, 1.417], [6.011, 6.011, 1.417], [6.011, 2.004, 1.417], [2.004, 8.014, 2.834], [2.004, 4.007, 2.834], [6.011, 8.014, 2.834], [6.011, 4.007, 2.834], [4.007, 4.007, 4.25], [4.007, 8.014, 4.25], [0.0, 4.007, 4.25], [0.0, 0.0, 4.25], [4.005, 6.011, 5.67], [4.005, 2.003, 5.67], [-0.002, 6.011, 5.668], [-0.002, 2.003, 5.669], [2.001, 6.011, 7.081], [6.009, 6.011, 7.081], [2.001, 2.004, 7.082], [6.009, 2.004, 7.082], [2.0, -0.001, 8.502], [6.004, -0.001, 8.502], [2.001, 4.007, 8.503], [6.004, 4.007, 8.503], [-0.005, 8.009, 9.909], [4.002, 8.009, 9.91], [4.002, 4.002, 9.911], [8.01, 4.002, 9.909], [4.002, 6.006, 11.354], [8.009, 6.006, 11.354], [8.009, 1.998, 11.353], [4.002, 1.998, 11.354], [1.994, 1.987, 13.251], [6.002, 1.985, 13.252], [6.001, 5.994, 13.251], [1.995, 5.993, 13.252], [8.004, 3.99, 13.401], [8.006, 7.996, 13.402], [3.999, 3.989, 13.402], [3.997, 7.998, 13.402], [8.006, 1.985, 15.448], [8.011, 5.993, 15.449], [3.998, 5.992, 15.448], [4.004, 1.986, 15.449], [1.996, 3.986, 15.458], [1.997, 7.999, 15.458], [6.004, 3.992, 15.458], [6.004, 7.994, 15.458], [8.009, 7.996, 17.59], [6.006, 5.993, 17.591], [8.01, 3.989, 17.59], [6.006, 1.985, 17.591], [4.002, 7.996, 17.59], [1.999, 5.993, 17.591], [4.002, 3.989, 17.59], [1.999, 1.985, 17.591], [6.007, 7.996, 19.716], [4.004, 5.993, 19.717], [6.007, 3.989, 19.716], [4.003, 1.986, 19.716], [2.0, 7.996, 19.716], [8.011, 5.993, 19.716], [2.0, 3.989, 19.716], [8.011, 1.986, 19.717], [4.004, 7.997, 21.842], [2.001, 5.993, 21.841], [4.004, 3.989, 21.842], [2.002, 1.986, 21.841], [8.012, 7.996, 21.842], [6.009, 5.993, 21.841], [8.012, 3.99, 21.842], [6.008, 1.986, 21.841]]}, "structure_relaxed_in_r2scan": {"lattice_angstrom": [[8.015, 0.0, 0.0], [0.0, 8.015, 0.0], [-2.009, 1.993, 39.352]], "species": ["Ag", "Ag", "Ag", "Ag", "Ag", "Ag", "Ag", "Ag", "Ag", "Ag", "Ag", "Ag", "Ag", "Ag", "Ag", "Ag", "Se", "Se", "Se", "Se", "Zn", "Zn", "Zn", "Zn", "Se", "Se", "Se", "Se", "Zn", "Zn", "Zn", "Zn", "Se", "Se", "Se", "Se", "Zn", "Zn", "Zn", "Zn", "Se", "Se", "Se", "Se", "Zn", "Zn", "Zn", "Zn", "Se", "Se", "Se", "Se", "Zn", "Zn", "Zn", "Zn", "Se", "Se", "Se", "Se", "Zn", "Zn", "Zn", "Zn", "Se", "Se", "Se", "Se", "Zn", "Zn", "Zn", "Zn", "Se", "Se", "Se", "Se", "Zn", "Zn", "Zn", "Zn", "Se", "Se", "Se", "Se", "Ag", "Ag", "Ag", "Ag", "Ag", "Ag", "Ag", "Ag", "Ag", "Ag", "Ag", "Ag", "Ag", "Ag", "Ag", "Ag", "Ag", "Ag", "Ag", "Ag", "Ag", "Ag", "Ag", "Ag", "Ag", "Ag", "Ag", "Ag", "Ag", "Ag", "Ag", "Ag", "Ag", "Ag", "Ag", "Ag", "Ag", "Ag", "Ag", "Ag"], "cartesian_positions_angstrom": [[2.004, 8.01, -15.448], [6.011, 4.003, -15.448], [6.011, 8.01, -15.444], [8.015, 6.007, -15.436], [4.007, 1.999, -15.436], [0.0, 2.0, -15.435], [2.004, 4.003, -15.444], [4.008, 6.007, -15.435], [6.011, 5.997, -13.4], [2.004, 1.99, -13.4], [6.011, 2.009, -13.4], [2.004, 6.017, -13.4], [0.01, 4.003, -13.251], [3.998, 4.003, -13.251], [4.017, 8.01, -13.251], [8.005, 8.011, -13.25], [4.008, 2.001, -11.362], [4.008, 6.008, -11.362], [0.0, 6.008, -11.362], [0.0, 2.001, -11.362], [6.011, 2.005, -9.918], [2.004, 2.004, -9.918], [2.004, 6.012, -9.918], [6.011, 6.011, -9.918], [6.01, 8.015, -8.505], [6.01, 4.007, -8.504], [2.004, 8.015, -8.505], [2.004, 4.007, -8.504], [0.0, -0.001, -7.086], [4.007, -0.001, -7.086], [0.0, 4.007, -7.085], [4.007, 4.007, -7.085], [4.007, 6.011, -5.667], [4.008, 2.002, -5.668], [0.0, 6.011, -5.668], [-0.0, 2.002, -5.668], [6.011, 2.004, -4.25], [6.011, 6.011, -4.25], [2.004, 2.004, -4.25], [2.004, 6.011, -4.25], [6.011, 4.007, -2.834], [6.011, 8.014, -2.834], [2.004, 4.007, -2.834], [2.004, 8.014, -2.834], [0.0, 8.014, -1.417], [0.0, 4.007, -1.417], [4.007, 8.014, -1.417], [4.007, 4.007, -1.417], [0.0, 2.004, 0.0], [0.0, 6.011, 0.0], [4.007, 2.004, 0.0], [4.007, 6.011, 0.0], [2.004, 6.011, 1.417], [2.004, 2.004, 1.417], [6.011, 6.011, 1.417], [6.011, 2.004, 1.417], [2.004, 8.014, 2.834], [2.004, 4.007, 2.834], [6.011, 8.014, 2.834], [6.011, 4.007, 2.834], [4.007, 4.007, 4.25], [4.007, 8.014, 4.25], [0.0, 4.007, 4.25], [0.0, 0.0, 4.25], [4.006, 6.01, 5.669], [4.005, 2.003, 5.669], [-0.002, 6.01, 5.671], [-0.002, 2.003, 5.671], [2.002, 6.01, 7.092], [6.008, 6.01, 7.092], [2.002, 2.002, 7.091], [6.008, 2.002, 7.091], [1.999, -0.002, 8.514], [6.009, -0.002, 8.514], [1.998, 4.005, 8.513], [6.009, 4.005, 8.513], [-0.004, 8.01, 9.931], [4.003, 8.01, 9.93], [4.003, 4.003, 9.93], [8.01, 4.003, 9.931], [4.0, 6.007, 11.376], [8.007, 6.007, 11.377], [8.007, 2.0, 11.377], [4.0, 2.0, 11.376], [1.995, 1.992, 13.269], [6.003, 1.991, 13.269], [6.003, 5.999, 13.269], [1.996, 5.999, 13.269], [8.006, 3.996, 13.42], [8.007, 8.003, 13.42], [4.0, 3.996, 13.42], [3.999, 8.003, 13.42], [8.006, 1.99, 15.459], [8.008, 5.997, 15.46], [3.999, 5.997, 15.459], [4.0, 1.99, 15.46], [1.996, 3.993, 15.47], [1.996, 8.002, 15.47], [6.003, 3.995, 15.47], [6.003, 8.001, 15.47], [8.008, 8.0, 17.593], [6.004, 5.997, 17.594], [8.008, 3.993, 17.593], [6.004, 1.99, 17.594], [4.0, 8.0, 17.593], [1.997, 5.997, 17.594], [4.0, 3.993, 17.593], [1.997, 1.99, 17.594], [6.005, 8.0, 19.692], [4.001, 5.996, 19.695], [6.005, 3.993, 19.692], [4.001, 1.989, 19.694], [1.998, 8.0, 19.692], [8.008, 5.996, 19.694], [1.997, 3.993, 19.692], [8.008, 1.989, 19.695], [4.002, 8.0, 21.791], [1.998, 5.996, 21.79], [4.002, 3.992, 21.791], [1.998, 1.989, 21.79], [8.009, 8.0, 21.791], [6.006, 5.996, 21.79], [8.009, 3.993, 21.791], [6.005, 1.989, 21.79]]}}, {"contact_face": "(100)", "contact_strains_percent": [2.9, 2.9], "area_angstrom2": 80.3, "formula": "Ag65Se45Zn40", "electron_barrier_eV": 1.3, "hole_barrier_eV": 0.99, "interface_energy_J_per_m2": 0.76, "k_mesh": [4, 4, 1], "largest_force_eV_per_angstrom": 0.019, "relaxation_settled": true, "thickest_mixed_layer_angstrom": 0.0, "contact_atoms": 65, "contact_atoms_over_3.6_angstrom_from_the_semiconductors": 45, "structure_from_the_learned_potential": {"lattice_angstrom": [[4.007, 8.015, 0.0], [-8.015, 4.007, 0.0], [-1.982, 0.701, 38.918]], "species": ["Ag", "Ag", "Ag", "Ag", "Ag", "Ag", "Ag", "Ag", "Ag", "Ag", "Ag", "Ag", "Ag", "Ag", "Ag", "Ag", "Ag", "Ag", "Ag", "Se", "Se", "Se", "Se", "Se", "Zn", "Zn", "Zn", "Zn", "Zn", "Se", "Se", "Se", "Se", "Se", "Zn", "Zn", "Zn", "Zn", "Zn", "Se", "Se", "Se", "Se", "Se", "Zn", "Zn", "Zn", "Zn", "Zn", "Se", "Se", "Se", "Se", "Se", "Zn", "Zn", "Zn", "Zn", "Zn", "Se", "Se", "Se", "Se", "Se", "Zn", "Zn", "Zn", "Zn", "Zn", "Se", "Se", "Se", "Se", "Se", "Zn", "Zn", "Zn", "Zn", "Zn", "Se", "Se", "Se", "Se", "Se", "Zn", "Zn", "Zn", "Zn", "Zn", "Se", "Se", "Se", "Se", "Se", "Zn", "Zn", "Zn", "Zn", "Zn", "Se", "Se", "Se", "Se", "Se", "Ag", "Ag", "Ag", "Ag", "Ag", "Ag", "Ag", "Ag", "Ag", "Ag", "Ag", "Ag", "Ag", "Ag", "Ag", "Ag", "Ag", "Ag", "Ag", "Ag", "Ag", "Ag", "Ag", "Ag", "Ag", "Ag", "Ag", "Ag", "Ag", "Ag", "Ag", "Ag", "Ag", "Ag", "Ag", "Ag", "Ag", "Ag", "Ag", "Ag", "Ag", "Ag", "Ag", "Ag", "Ag", "Ag"], "cartesian_positions_angstrom": [[-4.026, 3.996, -15.516], [0.012, 5.363, -15.508], [-4.044, 10.649, -15.508], [-1.317, 2.684, -15.502], [-6.721, 5.315, -15.504], [1.368, 8.012, -15.497], [-2.663, 6.706, -15.492], [-5.4, 8.0, -15.496], [-1.375, 9.306, -15.491], [-3.269, 2.048, -13.638], [-4.777, 5.941, -13.635], [-1.973, 4.739, -13.53], [-6.073, 3.255, -13.514], [1.994, 6.008, -13.506], [-0.643, 7.459, -13.473], [-0.665, 0.578, -13.478], [-3.393, 8.541, -13.471], [0.641, 3.423, -13.474], [-4.007, 3.998, -11.594], [-3.976, 10.231, -11.492], [-0.027, 5.782, -11.489], [-0.0, 1.995, -11.349], [-3.971, 6.476, -11.206], [-0.034, 9.534, -11.201], [2.003, 6.015, -10.036], [-6.055, 6.038, -9.922], [-1.959, 1.978, -9.923], [-1.903, 6.033, -9.909], [-2.103, 9.995, -9.909], [1.993, 4.053, -8.514], [2.02, 7.97, -8.512], [-6.002, 4.007, -8.511], [-2.009, 4.005, -8.511], [-2.001, 8.013, -8.458], [0.001, 4.02, -7.088], [-4.001, 12.008, -7.088], [0.029, 8.021, -7.079], [-4.031, 8.007, -7.079], [-4.005, 4.006, -7.086], [0.006, 10.021, -5.663], [-4.014, 6.006, -5.664], [-4.004, 10.013, -5.661], [-0.0, 2.003, -5.677], [-0.004, 6.014, -5.661], [2.004, 6.011, -4.25], [-2.004, 2.004, -4.25], [-2.004, 6.011, -4.25], [-2.004, 10.018, -4.25], [-6.011, 6.011, -4.25], [2.004, 8.014, -2.834], [-2.004, 4.007, -2.834], [-2.004, 8.014, -2.834], [-6.011, 4.007, -2.834], [-6.011, 8.014, -2.834], [-4.007, 8.014, -1.417], [0.0, 0.0, -1.417], [0.0, 4.007, -1.417], [0.0, 8.014, -1.417], [-4.007, 4.007, -1.417], [-4.007, 10.018, 0.0], [0.0, 2.004, 0.0], [0.0, 6.011, 0.0], [0.0, 10.018, 0.0], [-4.007, 6.011, 0.0], [-2.004, 6.011, 1.417], [-2.004, 10.018, 1.417], [-6.011, 6.011, 1.417], [2.004, 6.011, 1.417], [-2.004, 2.004, 1.417], [-2.004, 8.014, 2.834], [-6.011, 4.007, 2.834], [-6.011, 8.014, 2.834], [2.004, 8.014, 2.834], [-2.004, 4.007, 2.834], [0.0, 4.007, 4.25], [0.0, 8.014, 4.25], [-4.007, 4.007, 4.25], [-4.007, 8.014, 4.25], [0.0, 0.0, 4.25], [-0.006, 6.018, 5.664], [-0.003, 10.018, 5.677], [-4.005, 6.004, 5.664], [-4.014, 10.014, 5.661], [0.002, 2.007, 5.661], [-6.006, 5.985, 7.077], [1.995, 6.038, 7.078], [-2.006, 6.012, 7.085], [-2.019, 10.014, 7.089], [-1.993, 2.007, 7.087], [1.997, 4.008, 8.457], [-2.008, 8.006, 8.513], [-2.011, 4.014, 8.512], [-6.06, 3.995, 8.513], [2.046, 8.029, 8.513], [-4.039, 8.114, 9.906], [0.016, 3.908, 9.906], [0.026, 8.057, 9.919], [-4.04, 3.96, 9.922], [-8.017, 4.011, 10.035], [-4.486, 6.046, 11.202], [0.468, 5.973, 11.205], [-0.013, 10.015, 11.348], [-3.794, 9.989, 11.485], [-0.229, 2.036, 11.491], [-2.009, 6.033, 11.595], [-2.575, 1.381, 13.468], [2.54, 5.405, 13.466], [-6.554, 6.661, 13.466], [-1.406, 10.701, 13.482], [-8.009, 4.021, 13.499], [-2.741, 8.096, 13.514], [-1.257, 3.992, 13.525], [-0.056, 6.795, 13.632], [-3.946, 5.289, 13.638], [-4.706, 7.398, 15.485], [2.002, 7.416, 15.494], [0.708, 4.679, 15.49], [-6.002, 4.657, 15.493], [-0.681, 8.74, 15.501], [-3.311, 3.336, 15.5], [-0.633, 2.003, 15.502], [-3.365, 10.068, 15.504], [-2.0, 6.044, 15.516], [0.008, 6.705, 17.471], [2.673, 5.381, 17.486], [-2.681, 8.047, 17.474], [-1.314, 4.03, 17.472], [1.349, 2.678, 17.485], [-4.005, 5.37, 17.469], [-2.666, 1.368, 17.49], [0.009, 0.024, 17.499], [-5.333, 2.694, 17.489], [0.672, 4.695, 19.451], [-4.67, 7.371, 19.457], [-1.999, 6.039, 19.44], [-0.654, 2.027, 19.462], [-5.997, 4.697, 19.471], [-3.331, 3.374, 19.457], [2.007, 7.372, 19.455], [-3.333, 10.041, 19.465], [-0.661, 8.711, 19.454], [1.346, 2.697, 21.444], [-3.995, 5.383, 21.442], [-1.332, 4.032, 21.423], [0.004, 0.009, 21.439], [-5.333, 2.694, 21.446], [-2.658, 1.365, 21.425], [2.661, 5.361, 21.429], [-2.648, 8.042, 21.428], [0.006, 6.703, 21.416]]}, "structure_relaxed_in_r2scan": {"lattice_angstrom": [[4.007, 8.015, 0.0], [-8.015, 4.007, 0.0], [-1.976, 0.691, 38.921]], "species": ["Ag", "Ag", "Ag", "Ag", "Ag", "Ag", "Ag", "Ag", "Ag", "Ag", "Ag", "Ag", "Ag", "Ag", "Ag", "Ag", "Ag", "Ag", "Ag", "Se", "Se", "Se", "Se", "Se", "Zn", "Zn", "Zn", "Zn", "Zn", "Se", "Se", "Se", "Se", "Se", "Zn", "Zn", "Zn", "Zn", "Zn", "Se", "Se", "Se", "Se", "Se", "Zn", "Zn", "Zn", "Zn", "Zn", "Se", "Se", "Se", "Se", "Se", "Zn", "Zn", "Zn", "Zn", "Zn", "Se", "Se", "Se", "Se", "Se", "Zn", "Zn", "Zn", "Zn", "Zn", "Se", "Se", "Se", "Se", "Se", "Zn", "Zn", "Zn", "Zn", "Zn", "Se", "Se", "Se", "Se", "Se", "Zn", "Zn", "Zn", "Zn", "Zn", "Se", "Se", "Se", "Se", "Se", "Zn", "Zn", "Zn", "Zn", "Zn", "Se", "Se", "Se", "Se", "Se", "Ag", "Ag", "Ag", "Ag", "Ag", "Ag", "Ag", "Ag", "Ag", "Ag", "Ag", "Ag", "Ag", "Ag", "Ag", "Ag", "Ag", "Ag", "Ag", "Ag", "Ag", "Ag", "Ag", "Ag", "Ag", "Ag", "Ag", "Ag", "Ag", "Ag", "Ag", "Ag", "Ag", "Ag", "Ag", "Ag", "Ag", "Ag", "Ag", "Ag", "Ag", "Ag", "Ag", "Ag", "Ag", "Ag"], "cartesian_positions_angstrom": [[-4.027, 3.993, -15.517], [0.007, 5.372, -15.476], [-4.042, 10.652, -15.482], [-1.303, 2.697, -15.487], [-6.739, 5.312, -15.486], [1.37, 8.007, -15.488], [-2.646, 6.714, -15.478], [-5.408, 8.002, -15.489], [-1.388, 9.307, -15.473], [-3.281, 2.059, -13.65], [-4.759, 5.933, -13.65], [-1.98, 4.734, -13.516], [-6.066, 3.27, -13.506], [1.998, 6.006, -13.501], [-0.639, 7.486, -13.438], [-0.676, 0.579, -13.456], [-3.398, 8.519, -13.444], [0.653, 3.421, -13.447], [-4.012, 3.995, -11.576], [-3.968, 10.228, -11.5], [-0.03, 5.773, -11.506], [0.001, 1.989, -11.339], [-3.984, 6.468, -11.21], [-0.018, 9.534, -11.205], [2.008, 6.006, -10.042], [-6.06, 6.033, -9.908], [-1.95, 1.968, -9.907], [-1.905, 6.028, -9.914], [-2.096, 9.986, -9.911], [1.986, 4.052, -8.513], [2.027, 7.959, -8.51], [-6.001, 3.999, -8.511], [-2.008, 4.004, -8.512], [-2.0, 8.007, -8.46], [-0.002, 4.02, -7.084], [-4.0, 12.003, -7.082], [0.03, 8.018, -7.08], [-4.032, 8.004, -7.081], [-4.005, 4.004, -7.084], [0.007, 10.019, -5.666], [-4.013, 6.004, -5.666], [-4.003, 10.007, -5.661], [0.0, 2.001, -5.679], [-0.003, 6.016, -5.661], [2.004, 6.011, -4.25], [-2.004, 2.004, -4.25], [-2.004, 6.011, -4.25], [-2.004, 10.018, -4.25], [-6.011, 6.011, -4.25], [2.004, 8.014, -2.834], [-2.004, 4.007, -2.834], [-2.004, 8.014, -2.834], [-6.011, 4.007, -2.834], [-6.011, 8.014, -2.834], [-4.007, 8.014, -1.417], [0.0, 0.0, -1.417], [0.0, 4.007, -1.417], [0.0, 8.014, -1.417], [-4.007, 4.007, -1.417], [-4.007, 10.018, 0.0], [0.0, 2.004, 0.0], [0.0, 6.011, 0.0], [0.0, 10.018, 0.0], [-4.007, 6.011, 0.0], [-2.004, 6.011, 1.417], [-2.004, 10.018, 1.417], [-6.011, 6.011, 1.417], [2.004, 6.011, 1.417], [-2.004, 2.004, 1.417], [-2.004, 8.014, 2.834], [-6.011, 4.007, 2.834], [-6.011, 8.014, 2.834], [2.004, 8.014, 2.834], [-2.004, 4.007, 2.834], [0.0, 4.007, 4.25], [0.0, 8.014, 4.25], [-4.007, 4.007, 4.25], [-4.007, 8.014, 4.25], [0.0, 0.0, 4.25], [-0.005, 6.018, 5.666], [-0.002, 10.019, 5.68], [-4.004, 6.006, 5.666], [-4.017, 10.016, 5.662], [0.007, 2.008, 5.661], [-6.005, 5.986, 7.082], [1.995, 6.042, 7.082], [-2.005, 6.014, 7.086], [-2.021, 10.018, 7.086], [-1.989, 2.011, 7.084], [2.0, 4.011, 8.461], [-2.008, 8.011, 8.515], [-2.005, 4.018, 8.514], [-6.063, 3.992, 8.515], [2.052, 8.039, 8.514], [-4.036, 8.117, 9.913], [0.02, 3.919, 9.913], [0.027, 8.073, 9.91], [-4.038, 3.962, 9.911], [-8.017, 4.015, 10.047], [-4.482, 6.04, 11.208], [0.465, 5.997, 11.208], [-0.006, 10.027, 11.343], [-3.782, 9.988, 11.504], [-0.228, 2.048, 11.508], [-2.008, 6.029, 11.578], [-2.578, 1.369, 13.454], [2.52, 5.413, 13.446], [-6.531, 6.655, 13.449], [-1.407, 10.7, 13.467], [-8.007, 4.023, 13.496], [-2.72, 8.082, 13.511], [-1.265, 3.998, 13.517], [-0.057, 6.776, 13.649], [-3.94, 5.301, 13.651], [-4.704, 7.415, 15.476], [2.009, 7.426, 15.487], [0.711, 4.662, 15.483], [-6.004, 4.648, 15.489], [-0.679, 8.745, 15.494], [-3.307, 3.327, 15.492], [-0.622, 2.003, 15.48], [-3.371, 10.06, 15.481], [-1.998, 6.035, 15.513], [0.015, 6.702, 17.458], [2.668, 5.389, 17.477], [-2.682, 8.05, 17.45], [-1.305, 4.02, 17.451], [1.357, 2.671, 17.477], [-4.013, 5.366, 17.456], [-2.665, 1.371, 17.481], [0.015, 0.023, 17.49], [-5.334, 2.69, 17.481], [0.673, 4.683, 19.455], [-4.661, 7.378, 19.463], [-2.002, 6.029, 19.435], [-0.649, 2.018, 19.473], [-5.994, 4.687, 19.481], [-3.33, 3.387, 19.462], [2.01, 7.385, 19.455], [-3.33, 10.033, 19.474], [-0.66, 8.699, 19.455], [1.351, 2.698, 21.468], [-3.991, 5.385, 21.474], [-1.327, 4.029, 21.439], [0.005, -0.002, 21.473], [-5.325, 2.684, 21.465], [-2.663, 1.361, 21.439], [2.654, 5.354, 21.446], [-2.634, 8.04, 21.446], [0.01, 6.697, 21.437]]}}, {"contact_face": "(100)", "contact_strains_percent": [-2.4, -2.4], "area_angstrom2": 80.3, "formula": "Ag68Se45Zn40", "electron_barrier_eV": 1.37, "hole_barrier_eV": 0.92, "interface_energy_J_per_m2": 0.82, "k_mesh": [4, 4, 1], "largest_force_eV_per_angstrom": 0.026, "relaxation_settled": true, "thickest_mixed_layer_angstrom": 0.0, "contact_atoms": 68, "contact_atoms_over_3.6_angstrom_from_the_semiconductors": 50, "structure_from_the_learned_potential": {"lattice_angstrom": [[4.007, 8.015, 0.0], [-8.015, 4.007, 0.0], [-5.452, -2.081, 39.286]], "species": ["Ag", "Ag", "Ag", "Ag", "Ag", "Ag", "Ag", "Ag", "Ag", "Ag", "Ag", "Ag", "Ag", "Ag", "Ag", "Ag", "Ag", "Ag", "Ag", "Se", "Se", "Se", "Se", "Se", "Zn", "Zn", "Zn", "Zn", "Zn", "Se", "Se", "Se", "Se", "Se", "Zn", "Zn", "Zn", "Zn", "Zn", "Se", "Se", "Se", "Se", "Se", "Zn", "Zn", "Zn", "Zn", "Zn", "Se", "Se", "Se", "Se", "Se", "Zn", "Zn", "Zn", "Zn", "Zn", "Se", "Se", "Se", "Se", "Se", "Zn", "Zn", "Zn", "Zn", "Zn", "Se", "Se", "Se", "Se", "Se", "Zn", "Zn", "Zn", "Zn", "Zn", "Se", "Se", "Se", "Se", "Se", "Zn", "Zn", "Zn", "Zn", "Zn", "Se", "Se", "Se", "Se", "Se", "Zn", "Zn", "Zn", "Zn", "Zn", "Se", "Se", "Se", "Se", "Se", "Ag", "Ag", "Ag", "Ag", "Ag", "Ag", "Ag", "Ag", "Ag", "Ag", "Ag", "Ag", "Ag", "Ag", "Ag", "Ag", "Ag", "Ag", "Ag", "Ag", "Ag", "Ag", "Ag", "Ag", "Ag", "Ag", "Ag", "Ag", "Ag", "Ag", "Ag", "Ag", "Ag", "Ag", "Ag", "Ag", "Ag", "Ag", "Ag", "Ag", "Ag", "Ag", "Ag", "Ag", "Ag", "Ag", "Ag", "Ag", "Ag"], "cartesian_positions_angstrom": [[-1.382, 7.971, -15.472], [1.406, 7.595, -15.449], [1.023, 4.772, -15.434], [-1.776, 5.14, -15.417], [-4.195, 8.361, -15.367], [-3.805, 11.197, -15.353], [-4.606, 5.538, -15.334], [-5.01, 2.759, -15.353], [0.603, 1.992, -15.301], [-2.22, 2.39, -15.3], [2.364, 5.985, -13.352], [-2.492, 9.517, -13.345], [-2.673, 6.74, -13.354], [-1.177, 0.75, -13.274], [-5.688, 7.174, -13.204], [-0.524, 3.857, -13.235], [-3.46, 3.934, -13.21], [-6.342, 4.343, -13.067], [0.023, 8.013, -13.028], [-0.044, 5.888, -11.455], [-3.962, 2.048, -11.395], [-4.075, 5.916, -11.305], [0.044, 2.059, -11.322], [-3.98, 10.218, -11.292], [1.932, 5.993, -9.982], [-1.988, 6.006, -9.954], [-1.924, 10.029, -9.933], [-2.006, 1.997, -9.928], [-6.034, 6.005, -9.807], [-1.991, 8.012, -8.532], [1.991, 7.995, -8.524], [-1.998, 4.008, -8.502], [2.007, 4.035, -8.487], [-6.001, 3.985, -8.455], [-3.986, 8.024, -7.097], [0.002, 8.014, -7.096], [3.987, 8.001, -7.088], [-0.004, 4.01, -7.078], [-3.984, 4.013, -7.067], [0.001, 10.013, -5.665], [-4.004, 6.025, -5.666], [-4.008, 10.014, -5.663], [-0.003, 1.996, -5.67], [-0.001, 6.015, -5.665], [2.004, 6.011, -4.25], [-2.004, 2.004, -4.25], [-2.004, 6.011, -4.25], [-2.004, 10.018, -4.25], [-6.011, 6.011, -4.25], [2.004, 8.014, -2.834], [-2.004, 4.007, -2.834], [-2.004, 8.014, -2.834], [-6.011, 4.007, -2.834], [-6.011, 8.014, -2.834], [-4.007, 8.014, -1.417], [0.0, 0.0, -1.417], [0.0, 4.007, -1.417], [0.0, 8.014, -1.417], [-4.007, 4.007, -1.417], [-4.007, 10.018, 0.0], [0.0, 2.004, 0.0], [0.0, 6.011, 0.0], [0.0, 10.018, 0.0], [-4.007, 6.011, 0.0], [-2.004, 6.011, 1.417], [-2.004, 10.018, 1.417], [-6.011, 6.011, 1.417], [2.004, 6.011, 1.417], [-2.004, 2.004, 1.417], [-2.004, 8.014, 2.834], [-6.011, 4.007, 2.834], [-6.011, 8.014, 2.834], [2.004, 8.014, 2.834], [-2.004, 4.007, 2.834], [0.0, 4.007, 4.25], [0.0, 8.014, 4.25], [-4.007, 4.007, 4.25], [-4.007, 8.014, 4.25], [0.0, 0.0, 4.25], [0.004, 6.012, 5.666], [0.01, 10.014, 5.667], [-4.019, 6.013, 5.672], [-4.013, 10.017, 5.666], [-0.01, 2.004, 5.664], [-2.001, 10.0, 7.068], [-2.003, 6.018, 7.075], [-6.03, 6.034, 7.087], [2.004, 6.014, 7.096], [-1.999, 1.985, 7.1], [-6.044, 4.002, 8.458], [-1.984, 4.009, 8.487], [-2.009, 8.009, 8.501], [1.981, 4.022, 8.522], [1.997, 8.004, 8.535], [-4.026, 4.039, 9.805], [-4.017, 8.02, 9.925], [-4.006, 11.942, 9.945], [-0.013, 8.002, 9.954], [-0.024, 4.084, 9.974], [0.225, 1.985, 11.287], [-4.094, 2.075, 11.288], [-3.946, 5.97, 11.334], [-3.975, 9.968, 11.403], [-0.135, 6.055, 11.451], [1.98, 6.094, 13.02], [-5.689, 4.452, 13.075], [-2.142, 6.64, 13.234], [-2.063, 9.577, 13.203], [-2.855, 3.773, 13.194], [-5.234, 7.302, 13.254], [-0.025, 3.696, 13.34], [-0.515, 0.572, 13.36], [0.729, 8.788, 13.382], [-3.613, 8.326, 15.299], [-4.013, 5.509, 15.297], [-3.244, 11.112, 15.35], [-4.476, 2.704, 15.332], [-6.831, 5.906, 15.352], [-1.656, 2.288, 15.37], [-1.229, 5.075, 15.422], [-0.866, 7.877, 15.427], [1.589, 4.692, 15.44], [1.966, 7.477, 15.479], [-5.225, 7.083, 17.504], [-5.638, 4.301, 17.497], [-2.045, 9.516, 17.507], [-2.449, 6.693, 17.515], [-0.034, 3.473, 17.53], [-0.422, 0.689, 17.521], [-4.825, 9.89, 17.512], [-2.855, 3.89, 17.511], [0.756, 9.115, 17.519], [0.361, 6.286, 17.53], [-6.841, 5.892, 19.65], [-3.241, 11.102, 19.646], [-3.637, 8.298, 19.643], [-4.038, 5.496, 19.651], [-1.639, 2.282, 19.642], [1.967, 7.49, 19.632], [1.571, 4.688, 19.636], [-4.444, 2.689, 19.644], [-0.837, 7.9, 19.637], [-1.237, 5.093, 19.643], [-0.451, 0.67, 21.764], [-4.855, 9.892, 21.776], [-5.233, 7.113, 21.771], [-5.642, 4.285, 21.756], [0.77, 9.081, 21.773], [0.362, 6.299, 21.786], [-0.038, 3.498, 21.762], [-2.037, 9.49, 21.771], [-2.422, 6.713, 21.784], [-2.824, 3.889, 21.758]]}, "structure_relaxed_in_r2scan": {"lattice_angstrom": [[4.007, 8.015, 0.0], [-8.015, 4.007, 0.0], [-5.392, -2.091, 39.297]], "species": ["Ag", "Ag", "Ag", "Ag", "Ag", "Ag", "Ag", "Ag", "Ag", "Ag", "Ag", "Ag", "Ag", "Ag", "Ag", "Ag", "Ag", "Ag", "Ag", "Se", "Se", "Se", "Se", "Se", "Zn", "Zn", "Zn", "Zn", "Zn", "Se", "Se", "Se", "Se", "Se", "Zn", "Zn", "Zn", "Zn", "Zn", "Se", "Se", "Se", "Se", "Se", "Zn", "Zn", "Zn", "Zn", "Zn", "Se", "Se", "Se", "Se", "Se", "Zn", "Zn", "Zn", "Zn", "Zn", "Se", "Se", "Se", "Se", "Se", "Zn", "Zn", "Zn", "Zn", "Zn", "Se", "Se", "Se", "Se", "Se", "Zn", "Zn", "Zn", "Zn", "Zn", "Se", "Se", "Se", "Se", "Se", "Zn", "Zn", "Zn", "Zn", "Zn", "Se", "Se", "Se", "Se", "Se", "Zn", "Zn", "Zn", "Zn", "Zn", "Se", "Se", "Se", "Se", "Se", "Ag", "Ag", "Ag", "Ag", "Ag", "Ag", "Ag", "Ag", "Ag", "Ag", "Ag", "Ag", "Ag", "Ag", "Ag", "Ag", "Ag", "Ag", "Ag", "Ag", "Ag", "Ag", "Ag", "Ag", "Ag", "Ag", "Ag", "Ag", "Ag", "Ag", "Ag", "Ag", "Ag", "Ag", "Ag", "Ag", "Ag", "Ag", "Ag", "Ag", "Ag", "Ag", "Ag", "Ag", "Ag", "Ag", "Ag", "Ag", "Ag"], "cartesian_positions_angstrom": [[-1.408, 7.987, -15.468], [1.377, 7.603, -15.434], [0.994, 4.778, -15.401], [-1.808, 5.151, -15.404], [-4.225, 8.367, -15.328], [-3.843, 11.205, -15.322], [-4.64, 5.549, -15.315], [-5.038, 2.776, -15.349], [0.573, 2.0, -15.276], [-2.243, 2.399, -15.301], [2.36, 5.997, -13.327], [-2.504, 9.526, -13.337], [-2.708, 6.759, -13.352], [-1.214, 0.77, -13.261], [-5.702, 7.183, -13.179], [-0.556, 3.837, -13.229], [-3.491, 3.951, -13.213], [-6.355, 4.344, -13.102], [-0.02, 8.001, -13.005], [-0.021, 5.867, -11.467], [-3.932, 2.055, -11.405], [-4.056, 5.912, -11.3], [0.082, 2.032, -11.341], [-3.965, 10.247, -11.287], [1.947, 5.978, -9.972], [-1.975, 6.004, -9.951], [-1.904, 10.023, -9.941], [-1.978, 1.985, -9.932], [-6.011, 5.991, -9.806], [-1.978, 8.01, -8.538], [2.001, 7.988, -8.529], [-1.982, 4.0, -8.511], [2.015, 4.022, -8.487], [-5.991, 3.976, -8.456], [-3.976, 8.02, -7.099], [0.011, 8.012, -7.097], [3.993, 7.996, -7.089], [0.001, 4.006, -7.076], [-3.973, 4.007, -7.07], [0.005, 10.01, -5.667], [-4.0, 6.019, -5.67], [-4.005, 10.01, -5.665], [-0.001, 1.993, -5.672], [0.001, 6.014, -5.667], [2.004, 6.011, -4.25], [-2.004, 2.004, -4.25], [-2.004, 6.011, -4.25], [-2.004, 10.018, -4.25], [-6.011, 6.011, -4.25], [2.004, 8.014, -2.834], [-2.004, 4.007, -2.834], [-2.004, 8.014, -2.834], [-6.011, 4.007, -2.834], [-6.011, 8.014, -2.834], [-4.007, 8.014, -1.417], [0.0, 0.0, -1.417], [0.0, 4.007, -1.417], [0.0, 8.014, -1.417], [-4.007, 4.007, -1.417], [-4.007, 10.018, 0.0], [0.0, 2.004, 0.0], [0.0, 6.011, 0.0], [0.0, 10.018, 0.0], [-4.007, 6.011, 0.0], [-2.004, 6.011, 1.417], [-2.004, 10.018, 1.417], [-6.011, 6.011, 1.417], [2.004, 6.011, 1.417], [-2.004, 2.004, 1.417], [-2.004, 8.014, 2.834], [-6.011, 4.007, 2.834], [-6.011, 8.014, 2.834], [2.004, 8.014, 2.834], [-2.004, 4.007, 2.834], [0.0, 4.007, 4.25], [0.0, 8.014, 4.25], [-4.007, 4.007, 4.25], [-4.007, 8.014, 4.25], [0.0, 0.0, 4.25], [-0.003, 6.012, 5.666], [0.002, 10.013, 5.67], [-4.024, 6.014, 5.672], [-4.02, 10.016, 5.666], [-0.014, 2.004, 5.665], [-2.01, 9.994, 7.069], [-2.012, 6.02, 7.074], [-6.036, 6.034, 7.088], [1.996, 6.01, 7.094], [-2.006, 1.983, 7.098], [-6.054, 3.998, 8.456], [-2.001, 4.008, 8.485], [-2.024, 8.005, 8.51], [1.966, 4.023, 8.526], [1.987, 8.001, 8.533], [-4.039, 4.032, 9.805], [-4.039, 8.012, 9.931], [-4.018, 11.943, 9.94], [-0.018, 8.007, 9.946], [-0.045, 4.086, 9.968], [0.226, 1.986, 11.276], [-4.116, 2.074, 11.294], [-3.994, 5.955, 11.344], [-3.982, 9.967, 11.407], [-0.166, 6.058, 11.457], [1.961, 6.094, 13.006], [-5.688, 4.445, 13.1], [-2.183, 6.629, 13.224], [-2.066, 9.579, 13.202], [-2.838, 3.774, 13.17], [-5.229, 7.314, 13.259], [-0.005, 3.693, 13.322], [-0.498, 0.563, 13.34], [0.756, 8.802, 13.358], [-3.604, 8.324, 15.301], [-4.006, 5.507, 15.279], [-3.231, 11.114, 15.341], [-4.468, 2.702, 15.298], [-6.824, 5.911, 15.331], [-1.65, 2.285, 15.328], [-1.229, 5.078, 15.389], [-0.858, 7.88, 15.39], [1.595, 4.693, 15.436], [1.977, 7.479, 15.467], [-5.216, 7.086, 17.498], [-5.626, 4.307, 17.484], [-2.034, 9.519, 17.487], [-2.439, 6.694, 17.491], [-0.032, 3.471, 17.509], [-0.412, 0.692, 17.508], [-4.816, 9.891, 17.512], [-2.846, 3.885, 17.482], [0.762, 9.114, 17.499], [0.365, 6.286, 17.523], [-6.829, 5.895, 19.656], [-3.228, 11.103, 19.648], [-3.621, 8.3, 19.644], [-4.018, 5.497, 19.652], [-1.631, 2.281, 19.647], [1.977, 7.489, 19.638], [1.58, 4.687, 19.642], [-4.433, 2.689, 19.646], [-0.827, 7.902, 19.636], [-1.23, 5.094, 19.644], [-0.432, 0.672, 21.786], [-4.839, 9.895, 21.789], [-5.214, 7.116, 21.78], [-5.619, 4.287, 21.765], [0.789, 9.08, 21.803], [0.372, 6.299, 21.807], [-0.026, 3.5, 21.79], [-2.017, 9.492, 21.797], [-2.406, 6.715, 21.808], [-2.803, 3.883, 21.792]]}}, {"contact_face": "(110)", "contact_strains_percent": [3.5, -2.4], "area_angstrom2": 48.2, "formula": "Ag30Se27Zn24", "electron_barrier_eV": 1.42, "hole_barrier_eV": 0.87, "interface_energy_J_per_m2": 0.8, "k_mesh": [6, 4, 1], "largest_force_eV_per_angstrom": 0.025, "relaxation_settled": true, "thickest_mixed_layer_angstrom": 0.0, "contact_atoms": 30, "contact_atoms_over_3.6_angstrom_from_the_semiconductors": 19, "structure_from_the_learned_potential": {"lattice_angstrom": [[4.007, 4.007, 0.0], [-8.015, 4.007, 0.0], [-2.391, 1.707, 35.717]], "species": ["Ag", "Ag", "Ag", "Ag", "Ag", "Ag", "Ag", "Ag", "Ag", "Se", "Se", "Se", "Zn", "Zn", "Zn", "Se", "Se", "Se", "Zn", "Zn", "Zn", "Se", "Se", "Se", "Zn", "Zn", "Zn", "Se", "Se", "Se", "Zn", "Zn", "Zn", "Se", "Se", "Se", "Zn", "Zn", "Zn", "Se", "Se", "Se", "Zn", "Zn", "Zn", "Se", "Se", "Se", "Zn", "Zn", "Zn", "Se", "Se", "Se", "Zn", "Zn", "Zn", "Se", "Se", "Se", "Ag", "Ag", "Ag", "Ag", "Ag", "Ag", "Ag", "Ag", "Ag", "Ag", "Ag", "Ag", "Ag", "Ag", "Ag", "Ag", "Ag", "Ag", "Ag", "Ag", "Ag"], "cartesian_positions_angstrom": [[1.42, 3.362, -15.004], [-0.587, 1.357, -15.001], [-3.568, 4.351, -14.954], [-1.582, 6.366, -14.903], [-3.023, 1.843, -13.719], [-4.153, 6.826, -13.708], [-6.271, 4.896, -13.419], [-0.988, 3.833, -13.352], [-3.815, 4.062, -12.106], [-0.002, 1.998, -11.549], [-0.014, 5.678, -11.28], [-4.029, 6.378, -11.184], [-1.911, 1.894, -9.998], [1.87, 2.068, -9.961], [-2.008, 6.017, -9.86], [-2.001, 3.944, -8.541], [-5.998, 4.055, -8.511], [1.999, 4.003, -8.452], [-3.992, 4.008, -7.102], [-7.991, 3.995, -7.078], [-0.025, 4.016, -7.079], [-3.998, 6.002, -5.664], [-0.001, 2.003, -5.664], [-0.008, 6.018, -5.666], [-2.004, 2.004, -4.25], [-2.004, 6.011, -4.25], [2.004, 2.004, -4.25], [-2.004, 4.007, -2.834], [-6.011, 4.007, -2.834], [2.004, 4.007, -2.834], [0.0, 0.0, -1.417], [0.0, 4.007, -1.417], [-4.007, 4.007, -1.417], [0.0, 2.004, 0.0], [0.0, 6.011, 0.0], [-4.007, 6.011, 0.0], [-2.004, 6.011, 1.417], [2.004, 2.004, 1.417], [-2.004, 2.004, 1.417], [-6.011, 4.007, 2.834], [2.004, 4.007, 2.834], [-2.004, 4.007, 2.834], [0.0, 4.007, 4.25], [-4.007, 4.007, 4.25], [-8.014, 4.007, 4.25], [-0.003, 6.01, 5.664], [-4.018, 6.019, 5.664], [0.006, 1.995, 5.665], [-1.996, 1.978, 7.08], [-2.016, 6.033, 7.079], [2.002, 2.005, 7.103], [-2.01, 4.005, 8.452], [-5.962, 4.013, 8.522], [1.944, 4.002, 8.529], [4.005, 4.003, 9.861], [-3.931, 3.899, 9.978], [-0.095, 4.099, 9.984], [-3.658, 6.008, 11.225], [-0.353, 1.991, 11.244], [-4.017, 1.999, 11.534], [2.009, 2.037, 12.139], [1.544, 4.731, 13.404], [-5.436, 3.414, 13.418], [-0.412, 2.643, 13.746], [-3.496, 5.516, 13.748], [0.049, 0.069, 14.933], [2.055, 2.07, 15.0], [-2.944, 3.074, 15.023], [-0.953, 5.077, 15.022], [-0.455, 2.562, 16.522], [-3.456, 5.579, 16.523], [1.569, 4.555, 16.329], [-5.478, 3.586, 16.323], [-0.952, 5.066, 17.868], [0.048, 0.06, 17.872], [-2.962, 3.067, 17.873], [2.047, 2.067, 17.877], [-5.473, 3.561, 19.214], [-0.44, 2.546, 19.416], [-3.483, 5.587, 19.422], [1.555, 4.569, 19.235]]}, "structure_relaxed_in_r2scan": {"lattice_angstrom": [[4.007, 4.007, 0.0], [-8.015, 4.007, 0.0], [-2.394, 1.68, 35.655]], "species": ["Ag", "Ag", "Ag", "Ag", "Ag", "Ag", "Ag", "Ag", "Ag", "Se", "Se", "Se", "Zn", "Zn", "Zn", "Se", "Se", "Se", "Zn", "Zn", "Zn", "Se", "Se", "Se", "Zn", "Zn", "Zn", "Se", "Se", "Se", "Zn", "Zn", "Zn", "Se", "Se", "Se", "Zn", "Zn", "Zn", "Se", "Se", "Se", "Zn", "Zn", "Zn", "Se", "Se", "Se", "Zn", "Zn", "Zn", "Se", "Se", "Se", "Zn", "Zn", "Zn", "Se", "Se", "Se", "Ag", "Ag", "Ag", "Ag", "Ag", "Ag", "Ag", "Ag", "Ag", "Ag", "Ag", "Ag", "Ag", "Ag", "Ag", "Ag", "Ag", "Ag", "Ag", "Ag", "Ag"], "cartesian_positions_angstrom": [[1.417, 3.372, -14.989], [-0.586, 1.367, -14.955], [-3.572, 4.373, -14.91], [-1.585, 6.383, -14.885], [-3.054, 1.854, -13.726], [-4.14, 6.852, -13.7], [-6.246, 4.907, -13.424], [-0.979, 3.808, -13.35], [-3.845, 4.039, -12.043], [-0.001, 1.976, -11.557], [-0.008, 5.652, -11.289], [-4.029, 6.365, -11.193], [-1.904, 1.893, -9.994], [1.86, 2.072, -9.972], [-2.001, 6.021, -9.859], [-1.998, 3.946, -8.55], [-6.001, 4.057, -8.518], [2.001, 4.002, -8.454], [-3.992, 4.008, -7.106], [-7.993, 3.995, -7.078], [-0.025, 4.013, -7.08], [-3.998, 6.0, -5.67], [-0.0, 2.001, -5.668], [-0.008, 6.019, -5.674], [-2.004, 2.004, -4.25], [-2.004, 6.011, -4.25], [2.004, 2.004, -4.25], [-2.004, 4.007, -2.834], [-6.011, 4.007, -2.834], [2.004, 4.007, -2.834], [0.0, 0.0, -1.417], [0.0, 4.007, -1.417], [-4.007, 4.007, -1.417], [0.0, 2.004, 0.0], [0.0, 6.011, 0.0], [-4.007, 6.011, 0.0], [-2.004, 6.011, 1.417], [2.004, 2.004, 1.417], [-2.004, 2.004, 1.417], [-6.011, 4.007, 2.834], [2.004, 4.007, 2.834], [-2.004, 4.007, 2.834], [0.0, 4.007, 4.25], [-4.007, 4.007, 4.25], [-8.014, 4.007, 4.25], [-0.001, 6.011, 5.668], [-4.019, 6.019, 5.672], [0.008, 1.996, 5.673], [-1.997, 1.98, 7.084], [-2.014, 6.033, 7.082], [2.002, 2.006, 7.112], [-2.007, 4.008, 8.459], [-5.958, 4.01, 8.536], [1.946, 4.007, 8.544], [4.009, 4.006, 9.87], [-3.922, 3.889, 9.991], [-0.098, 4.117, 9.997], [-3.646, 6.006, 11.248], [-0.37, 2.001, 11.262], [-4.014, 2.006, 11.556], [2.005, 2.033, 12.045], [1.534, 4.717, 13.413], [-5.432, 3.431, 13.423], [-0.41, 2.625, 13.757], [-3.488, 5.528, 13.762], [0.052, 0.068, 14.928], [2.057, 2.072, 14.963], [-2.95, 3.07, 15.011], [-0.949, 5.074, 15.003], [-0.448, 2.562, 16.503], [-3.462, 5.576, 16.511], [1.567, 4.558, 16.314], [-5.474, 3.586, 16.308], [-0.95, 5.069, 17.838], [0.046, 0.058, 17.847], [-2.958, 3.066, 17.855], [2.047, 2.067, 17.853], [-5.476, 3.569, 19.183], [-0.446, 2.54, 19.375], [-3.479, 5.58, 19.398], [1.554, 4.559, 19.206]]}}], "notes_on_the_results": {"notes": ["in cells 1, 2, 3 and 4 the two interfaces together are rich in the semiconductor's anions, as the search could choose among a face's endings and add atoms; a real contact with fewer to draw on could have another barrier", "the search could add or remove atoms at the chemical potentials given, as if from a reservoir, and the interface energy includes what that gained; had the two crystals been their only source, with pure elements left over, the same cells would give 1.18 J/m², or less if those elements reacted in turn", "the calculated gap is 0.2 to 0.4 eV narrower than the measured one"]}, "run_times": ["structure search with the learned potential PET-MAD, 4 runs (81 to 153 atoms): 458 to 673 s each on 16 vCPUs (AMD EPYC).", "r²SCAN relaxation in our DFT code, 4 runs (81 to 153 atoms): 107 to 367 s each on 16 vCPUs (AMD EPYC, Intel Xeon).", "r²SCAN single point in our DFT code (124 atoms): 681 s on 16 vCPUs (AMD EPYC).", "r²SCAN single point in our DFT code, 2 runs (150 to 153 atoms): 168 to 411 s each on 60 vCPUs (AMD EPYC, Intel Xeon).", "r²SCAN single point in our DFT code (81 atoms): 203 s on 16 vCPUs (AMD EPYC)."]}